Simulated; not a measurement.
{"formula": "BeGeAsP", "space_group": "I2_12_12_1", "property": "surface energy and band edges", "of": {"face": "(0 1 1)", "terminations": ["half a plane of As, with Be at 0.56 Å beneath it as cut", "half a plane of As, with Be at 0.56 Å beneath it as cut"]}, "method": {"name": "r²SCAN on a slab, with HSE06 for the band edges that are marked so", "program": "dft", "known_error": "In our tests on ten faces, ionisation energies were on average 0.4 eV off in HSE06 and 0.8 in r²SCAN, and up to 1.1 and 1.7 too low (MgO), and seven faces' affinities 0.3 and 0.4 eV off on average, and up to 0.9 and 1.2; the surface energy is untested."}, "notes": ["The band edges are the crystal's own, and leave out the face's states in the gap, which either side may hold.", "The cut leaves half of one plane on each side, and a face that ends in a whole plane can have very different values.", "The cut breaks 6.4 Be–P (2.19 Å), 3.2 Be–As (2.25 Å) and 3.2 Ge–As (2.41 Å) bonds per nm², for the two new faces together.", "The slab's two sides end in the same planes, but their atoms may lie differently, so its energy and stress are their means, and any pair of numbers has one for each.", "The slab is bare and stoichiometric. A learned potential (PET-OMat) chose its cut and starting positions, from which r²SCAN relaxed it, with its middle held. A reconstruction may have been missed."], "structure": {"cell": {"a": 5.284, "b": 5.297, "c": 10.628}, "sites": [["Be", "4c", 0, 0.25, 0.1184], ["Ge", "4c", 0, 0.25, 0.6221], ["As", "4a", 0.2182, 0, 0.25], ["P", "4b", 0.25, 0.4777, 0]], "relaxed_in": "r²SCAN", "starting_structure": "a calculated one from the Open Quantum Materials Database", "slab": {"atoms": 80, "thickness_A": 23.7, "surface_cell": {"a": 6.5, "b": 9.9, "gamma": 77.1}}}, "values": {"mean_surface_energy_J_per_m2": 1.16, "ionisation_energy_eV": [4.74, 4.76], "electron_affinity_eV": [3.77, 3.79], "ionisation_energy_hse06_eV": [4.93, 4.96], "electron_affinity_hse06_eV": [3.54, 3.57], "empty_surface_states_below_conduction_bottom_eV": 0.44, "mean_tensile_surface_stress_averaged_over_directions_N_per_m": 2.7, "outer_atoms_move_out_from_slab_middle_A": [{"As": -0.02}, {"As": -0.09}]}, "ground_state": {"method": "r²SCAN", "program": "dft", "energy_above_hull_meV_per_atom": 8, "magnetic_order": "none"}, "notes_on_the_results": {"notes": ["Another cut of this face gives 1.29 J/m², as the mean of its two sides.", "Another cut of this face gives 1.25 J/m².", "The remaining notes are on the crystal's structure and ground state.", "At its size, the gap in r²SCAN is typically 20 to 40% too narrow, by our tests, and can be under half the real one."]}, "run_times": {"this_property": ["The learned potential PET-OMat, first guess at the structure, which DFT may not use (8 atoms): 7 s on 4 vCPUs (AMD EPYC).", "The learned potential PET-OMat, screening and relaxations of candidate slabs, 3 runs (at most 128 atoms): from 43 s (1 face) to 5.3 min (14 faces) on 16 vCPUs, summing to 7.0 min.", "r²SCAN single point, 28 runs: from 10 s (24 atoms, 16 k-points, cell with vacuum) to 4.4 min (80 atoms, 54 k-points, cell with vacuum) on 16 vCPUs (AMD EPYC), summing to 29 min.", "r²SCAN single point, 5 runs: from 21 s (8 atoms, 225 k-points) to 38 s (16 atoms, 144 k-points) on 4 vCPUs (AMD EPYC), summing to 2.4 min.", "r²SCAN relaxation in a fixed cell, 11 runs (cell with vacuum): from 22 s (24 atoms, 16 k-points, 5 steps) to 2.1 min (80 atoms, 12 k-points, 7 steps) on 16 vCPUs (AMD EPYC), summing to 11 min.", "r²SCAN single point with band energies, 4 runs (cell with vacuum): from 64 s (40 atoms, 25 k-points, bands at 20 k-points) to 2.4 min (80 atoms, 18 k-points, bands at 18 k-points) on 16 vCPUs (AMD EPYC), summing to 7.5 min.", "r²SCAN single point with band energies, 2 runs (8 atoms, bands at 1 k-point): 9 s (128 k-points) and 10 s (5×5×5 k-mesh) on 4 vCPUs (AMD EPYC).", "HSE06 single point with band energies (8 atoms, 5×5×5 k-mesh, bands at 3 k-points): 28 s on 16 vCPUs (AMD EPYC).", "HSE06 single point, 5 runs (cell with vacuum): from 5.2 min (24 atoms, 9 k-points) to 2.4 h (48 atoms, 8 k-points) on 16 vCPUs (AMD EPYC), summing to 3.5 h.", "Together these used 71 vCPU-hours.", "These runs were for 6 cuts of its faces together."]}}